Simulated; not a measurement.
{"formula": "RbTlCdCl6", "space_group": "P312", "property": "Bader charges", "method": {"name": "r²SCAN+rVV10, with Bader's analysis of the density", "program": "our DFT code", "known_error": "In our tests on over 100 crystals, our DFT code's and VASP's mean charges of an element differed by 0.01 e in the median, and by about 0.3 e at most, in perchlorates, where our DFT code's match a calculation with all the electrons."}, "notes": ["A Bader charge is not an oxidation state: in a salt it's usually smaller, and in an alloy it also counts how the atoms share the space.", "Our own script averages the atoms' charges, and gives any maximum of the density on a bond between two like atoms of a non-metal or metalloid to those atoms.", "The values leave out spin–orbit coupling.", "The remaining notes are on the crystal's structure and ground state.", "The gap of a halide in r²SCAN+rVV10 is typically 25 to 35% too narrow, by our tests."], "values": {"mean_charges_e": {"Rb": 0.89, "Tl": 1.41, "Cd": 1.23, "Cl": -0.59}, "mean_basin_volumes_Å3": {"Rb": 29.0, "Tl": 17.7, "Cd": 15.8, "Cl": 33.5}}, "structure": {"cell": {"a": 6.77, "c": 7.071}, "sites": [["Rb", "1a", 0, 0, 0], ["Tl", "1d", "1/3", "2/3", 0.5], ["Cd", "1f", "2/3", "1/3", 0.5], ["Cl", "6l", 0.0026, 0.3736, 0.2864]], "relaxed_in": "r²SCAN+rVV10", "starting_structure": "a calculated one from the Alexandria database"}, "ground_state": {"method": "r²SCAN+rVV10", "program": "our DFT code", "energy_above_hull_meV_per_atom": 16, "magnetic_order": "none"}, "notes_on_the_results": {"notes": ["The basins leave out 6% of the cell, where the density is under 0.001 electrons per bohr³."]}, "run_times": {"this_property": ["Our DFT code, r²SCAN+rVV10 single point with Bader charges (9 atoms, 150 k-points): 29 s on 4 vCPUs (Intel Xeon)."]}}